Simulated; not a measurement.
{"formula": "Pd15Sn4Bi", "space_group": "P4/mmm", "property": "Mössbauer parameters", "of": {"nucleus": "119Sn"}, "method": {"name": "r²SCAN", "program": "dft", "known_error": "In our tests its isomer shifts missed 27 measured ones by 0.12 mm/s on average, and its splittings were typically a quarter off, and too large for tin(II)."}, "notes": ["The parameters are for atoms at rest. Velocities are for the γ ray of 23.87 keV. The splitting has the sign of eQVzz, for the excited level's tabulated quadrupole moment Q of −132 mb (Stone, IAEA, INDC(NDS)-0833, 2021). A site's number counts its element's sites in the structure's order.", "The isomer shift is against CaSnO₃ or SnO₂, from the density at the nucleus by a straight line that is fitted to the measured shifts of 27 sites. How well it ranks similar crystals hasn't been tested.", "Spin–orbit coupling is left out, which can move the gradients at and beside Sn and Bi. In our tests it moved some heavy elements' by next to nothing, and Bi's in Bi₂Se₃ by over half."], "caution": "Some of these results are doubtful; see the notes after them.", "structure": {"cell": {"a": 4.022, "c": 20.097}, "sites": [["Pd", "1a", 0, 0, 0], ["Pd", "2e", 0, 0.5, 0.5], ["Pd", "2g", 0, 0, 0.2022], ["Pd", "2g", 0, 0, 0.4007], ["Pd", "4i", 0, 0.5, 0.1046], ["Pd", "4i", 0, 0.5, 0.3018], ["Sn", "2h", 0.5, 0.5, 0.2046], ["Sn", "2h", 0.5, 0.5, 0.4016], ["Bi", "1c", 0.5, 0.5, 0]], "relaxed_in": "r²SCAN", "starting_structure": "a calculated one from the Alexandria database"}, "values": {"sites": {"Sn1": {"isomer_shift_mm_per_s": 1.7, "quadrupole_splitting_mm_per_s": 0.04, "Vzz_1e21_V_per_m2": -0.53, "asymmetry": 0, "Vzz_axis": "along c"}, "Sn2": {"isomer_shift_mm_per_s": 1.71, "quadrupole_splitting_mm_per_s": null}}, "mean_isomer_shift_mm_per_s": 1.7}, "ground_state": {"method": "r²SCAN", "program": "dft", "energy_above_hull_meV_per_atom": 0, "magnetic_order": "none"}, "notes_on_the_results": {"notes": ["At Sn1, a coarser mesh of k-points changes the quadrupole splitting by 0.01 mm/s.", "At Sn2 the calculation gives a quadrupole splitting of 0.00 mm/s, from Vzz = +0.058 along c and η = 0 (a coarser mesh of k-points changes it by 0.01 mm/s), with Vzz in 10²¹ V/m². The mesh changes the quadrupole splitting by more than its size, so it isn't given as a value.", "By Löwdin's projections, Sn1's valence shell holds 1.43 s and 2.48 p electrons, of which the p orbital along the axis of Vzz holds 0.83 electrons, and the two across it 0.82 each on average; Sn2's valence shell holds 1.43 s and 2.48 p electrons, of which the p orbital along the axis of Vzz holds 0.82 electrons, and the two across it 0.83 each on average. These counts move charge from anions to cations, so they compare only between sites with like neighbours, and to about 0.03 electron. In our tests an imbalance of under 0.2 electron followed the gradient poorly. In a few test crystals an s electron was worth about +3.6 mm/s of shift, and a p electron −0.4."]}, "run_times": {"this_property": ["r²SCAN single point with electric field gradients, 2 runs (20 atoms): 34 s (288 k-points) and 38 s (576 k-points) on 16 vCPUs (Intel Xeon).", "r²SCAN single point (20 atoms, 676 k-points): 23 s on 16 vCPUs (AMD EPYC).", "Together these used 25 vCPU-minutes."]}}